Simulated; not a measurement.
{"formula": "In6I5Br", "space_group": "C2/m", "property": "Bader charges", "method": {"name": "r²SCAN+rVV10, with Bader's analysis of the density", "program": "our DFT code", "known_error": "In our tests on over 100 crystals, our DFT code's and VASP's mean charges of an element differed by 0.01 e in the median, and by about 0.3 e at most, in perchlorates, where our DFT code's match a calculation with all the electrons."}, "notes": ["A Bader charge is not an oxidation state: in a salt it's usually smaller, and in an alloy it also counts how the atoms share the space.", "Our own script averages the atoms' charges, and gives any maximum of the density on a bond between two like atoms of a non-metal or metalloid to those atoms.", "The values leave out spin–orbit coupling."], "caution": "The crystal's structure or ground state is in some doubt; see the notes after the results.", "values": {"mean_charges_e": {"In": 0.63, "I": -0.62, "Br": -0.72}, "mean_basin_volumes_Å3": {"In": 30.8, "I": 47.1, "Br": 36.1}}, "structure": {"cell": {"a": 7.958, "b": 15.949, "c": 7.955, "beta": 115.25}, "sites": [["In", "4i", 0.2952, 0, 0.784], ["In", "8j", 0.2188, 0.3364, 0.7182], ["I", "2a", 0, 0, 0], ["I", "4g", 0, 0.3056, 0], ["I", "4h", 0, 0.1382, 0.5], ["Br", "2d", 0, 0.5, 0.5]], "relaxed_in": "r²SCAN+rVV10", "starting_structure": "a calculated one from the Alexandria database"}, "ground_state": {"method": "r²SCAN+rVV10", "program": "our DFT code", "energy_above_hull_meV_per_atom": 63, "magnetic_order": "none"}, "notes_on_the_results": {"notes": ["The remaining notes are on the crystal's structure and ground state.", "The crystal's relaxation moved far from the starting structure.", "At its size, the gap in r²SCAN+rVV10 is typically 20 to 40% too narrow, by our tests, and can be under half the real one."]}, "run_times": {"this_property": ["Our DFT code, r²SCAN+rVV10 single point with Bader charges (12 atoms, 108 k-points): 19 s on 16 vCPUs (Intel Xeon)."]}}